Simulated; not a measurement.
{"formula": "Sc3Se3S", "space_group": "I4_132", "property": "band gap", "method": {"name": "HSE06, without phonons or spin–orbit coupling", "program": "dft", "known_error": "In our tests HSE06 closed several narrow gaps, of up to 0.3 eV, and an optical one of 0.75 eV. A zero can also be false where the real crystal has a lower symmetry."}, "notes": ["The calculation keeps the crystal's symmetry, so it could miss a gap that needs orbitals or charges to order, or atoms to pair."], "values": {"band_gap_eV": 0.0}, "structure": {"cell": {"a": 10.724}, "sites": [["Sc", "24g", 0.125, 0.1259, 0.3759], ["Se", "24h", 0.125, 0.3744, 0.8756], ["S", "8a", 0.125, 0.125, 0.125]], "relaxed_in": "r²SCAN", "starting_structure": "a calculated one from the Alexandria database"}, "ground_state": {"method": "r²SCAN", "program": "dft", "energy_above_hull_meV_per_atom": 28, "band_gap_eV": 0.0, "magnetic_order": "none"}, "notes_on_the_results": {"notes": ["The remaining notes are on the crystal's structure and ground state.", "The ground state's Fermi level lies about 0.9 eV above a gap of about 0.8 eV, with 4 electrons between them for every 28 atoms."]}, "run_times": {"this_property": ["HSE06 single point with band energies (28 atoms, 3×3×3 k-mesh, bands at 5 k-points): 4.6 min on 32 vCPUs (AMD EPYC)."]}}